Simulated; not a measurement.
{"formula": "Mn2VAl", "space_group": "P4/mmm", "property": "orbital make-up of the electronic states", "method": {"name": "r²SCAN, with Löwdin's projections of the states", "program": "our DFT code", "known_error": "In our tests on 61 crystals, our DFT code and VASP agreed within 0.05 eV on a centre and 1 point on a share nine times in ten, but another choice of orbitals often changes a share by 10 to 60% of itself, and typically moves a centre by 0.1 eV, or by 0.3 for an early metal's d and 0.7 for a metal's p."}, "notes": ["Our DFT code projects the states on free atoms' orbitals, made orthogonal by Löwdin's method, and our own script averages over energy, so counts and shares are approximate.", "A shell's centre is the mean energy of the middle 80% of its filled states, over all its element's atoms, and its marks are the means around their 10% and 90% points. Its count includes its share of the bonds, so a formally empty shell has one too.", "Energies are from the Fermi level, and states are counted down to −12 eV, or −17 for V 3d and Al 3p. A shell may have gaps between its marks, so its centre is a mean and needn't be a level. Weight in a distant band can pull a mark far out, and the centre too.", "Densities of states are of both spins, and are converged to about 5%, except beside narrow peaks and in dips. Those at the Fermi level are averaged over about 0.1 eV, so beside a steep edge they take in its tail.", "The rest of the states lies in shells that aren't named, such as most elements' outer s, or in no orbital, as between the atoms. Most metals' empty p shells aren't projected on, so their neighbours' counts and shares take in part of that weight.", "The remaining notes are on the crystal's structure and ground state.", "r²SCAN can give a metal moments that are too large, or that the real one lacks, and can choose the wrong order.", "r²SCAN's large moments on Mn made several metals' volumes over 5% too large in our tests."], "structure": {"cell": {"a": 3.08, "c": 5.907}, "sites": [["Mn", "2g", 0, 0, 0.2418], ["V", "1c", 0.5, 0.5, 0], ["Al", "1d", 0.5, 0.5, 0.5]], "relaxed_in": "r²SCAN", "starting_structure": "a calculated one from the Open Quantum Materials Database"}, "values": {"filled_shells": {"Mn 3d": {"electrons_per_atom": 5.7, "centre_eV": -2.85, "lower_mark_eV": -4.2, "upper_mark_eV": -1.2}, "V 3d": {"electrons_per_atom": 3.9, "centre_eV": -2.0, "lower_mark_eV": -3.7, "upper_mark_eV": -0.7}, "Al 3p": {"electrons_per_atom": 2.7, "centre_eV": -3.53, "lower_mark_eV": -6.9, "upper_mark_eV": -0.9}}, "states_at_the_fermi_level_per_eV_per_atom": 0.38, "mean_states_per_eV_per_atom_in_ranges_from_the_fermi_level": {"−1.5 to 0 eV": 0.66, "−0.3 to 0 eV": 0.44, "0 to 0.3 eV": 0.4, "0 to 1.5 eV": 0.79}, "shares_at_the_fermi_level_percent": {"Mn 3d": 43, "V 3d": 21, "Al 3p": 14, "the rest": 22}, "states_at_the_fermi_level_per_eV_per_atom_of_its_element": {"Mn 3d": 0.33, "V 3d": 0.32, "Al 3p": 0.21}}, "ground_state": {"method": "r²SCAN", "program": "our DFT code", "energy_above_hull_meV_per_atom": 47, "magnetic_order": "ferrimagnetic"}, "notes_on_the_results": {"notes": ["Within 1.5 eV of the Fermi level the density of states, per eV and atom and averaged over about 0.1 eV, is highest (1.40) at +1.25 eV. Within 1.5 eV of the Fermi level it is lowest (0.37) at +0.05 eV.", "The remaining notes are on the crystal's structure and ground state.", "The crystal lies 47 meV per atom above another structure of this formula, one from the Materials Project in space group Fm-3m."]}, "run_times": {"this_property": ["Our DFT code, r²SCAN single point with density of states (4 atoms, 864 k-points, 4,851-point k-mesh for the density of states, spin-polarised): 25 s on 4 vCPUs (AMD EPYC)."]}}